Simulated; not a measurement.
{"formula": "PdAu6Zn8", "space_group": "R-3", "property": "Bader charges", "method": {"name": "r²SCAN, with Bader's analysis of the density", "program": "our DFT code", "known_error": "In our tests on over 100 crystals, our DFT code's and VASP's mean charges of an element differed by 0.01 e in the median, and by about 0.3 e at most, in perchlorates, where our DFT code's match a calculation with all the electrons."}, "notes": ["A Bader charge is not an oxidation state: in a salt it's usually smaller, and in an alloy it also counts how the atoms share the space.", "Our own script averages the atoms' charges, and gives any maximum of the density on a bond between two like atoms of a non-metal or metalloid to those atoms.", "Electrons between the atoms, as in an electride, count as an atom's unless the density has a maximum there.", "The values leave out spin–orbit coupling."], "values": {"mean_charges_e": {"Pd": -0.16, "Au": -0.73, "Zn": 0.57}, "mean_basin_volumes_Å3": {"Pd": 18.1, "Au": 22.2, "Zn": 13.6}}, "structure": {"cell": {"a": 7.528, "c": 15.889}, "sites": [["Pd", "3a", 0, 0, 0], ["Au", "18f", 0.0011, 0.3511, 0.9401], ["Zn", "6c", 0, 0, 0.3356], ["Zn", "18f", 0.0009, 0.3068, 0.1132]], "relaxed_in": "r²SCAN", "starting_structure": "a calculated one from the Alexandria database"}, "ground_state": {"method": "r²SCAN", "program": "our DFT code", "energy_above_hull_meV_per_atom": 79, "magnetic_order": "none"}, "run_times": {"this_property": ["Our DFT code, r²SCAN single point with Bader charges (15 atoms, 7×7×7 k-mesh): 29 s on 16 vCPUs (Intel Xeon)."]}}